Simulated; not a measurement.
{"formula": "Sr3BiRhO6", "space_group": "R-3c", "property": "electric field gradients and quadrupole couplings", "method": {"name": "r²SCAN", "program": "dft", "known_error": "In our tests on 74 crystals, 83 quadrupole couplings of various elements lay typically 10% from the measured ones, and within 25% four times in five, though small ones can be far off."}, "notes": ["The gradients are for atoms at rest. Vzz is the tensor's principal value of largest size. A coupling is the size of eQVzz/h, for the isotope's tabulated quadrupole moment Q (Stone, IAEA, INDC(NDS)-0833, 2021, and for Bi arXiv:2503.19488). The gradients are calculated with harder PAW data than usual, which can change the gradients at elements other than Bi by about a tenth.", "Spin–orbit coupling is left out, which can move the gradients at and beside Bi. In our tests it moved some heavy elements' by next to nothing, and Bi's in Bi₂Se₃ by over half.", "The remaining notes are on the crystal's structure and ground state.", "With spin–orbit coupling a gap in r²SCAN is usually too narrow, so it needn't be nearer the real one than the gap without."], "values": {"sites": {"Sr": {"Vzz_1e21_V_per_m2": -4.56, "asymmetry": 0.57, "isotope": "87Sr", "quadrupole_coupling_size_MHz": 33.7, "highest_NQR_line_MHz": 5.46}, "Bi": {"Vzz_1e21_V_per_m2": 3.4, "asymmetry": 0.0, "Vzz_axis": "along c", "isotope": "209Bi", "quadrupole_coupling_size_MHz": 34.7, "highest_NQR_line_MHz": 5.79}, "Rh": {"Vzz_1e21_V_per_m2": 1.46, "asymmetry": 0.0}, "O": {"Vzz_1e21_V_per_m2": 6.41, "asymmetry": 0.66, "isotope": "17O", "quadrupole_coupling_size_MHz": 3.97, "highest_NQR_line_MHz": 1.11}}}, "structure": {"cell": {"a": 9.733, "c": 11.765}, "sites": [["Sr", "18e", 0.3684, 0, 0.25], ["Bi", "6a", 0, 0, 0.25], ["Rh", "6b", 0, 0, 0], ["O", "36f", 0.0241, 0.1824, 0.3946]], "relaxed_in": "r²SCAN", "starting_structure": "a guess, made by putting other elements into another crystal's structure, and relaxing or resizing it with learned potentials"}, "ground_state": {"method": "r²SCAN", "program": "dft", "energy_above_hull_meV_per_atom": 0, "magnetic_order": "none"}, "notes_on_the_results": {"notes": ["By Löwdin's projections, Bi's p orbital along the axis of Vzz holds 0.55 electrons, and the two across it 0.60 each on average. These counts move charge from anions to cations, so they compare only between sites with like neighbours, and to about 0.03 electron. In our tests an imbalance of under 0.2 electron followed the gradient poorly.", "The remaining notes are on the crystal's structure and ground state.", "Without spin–orbit coupling, a wide gap in r²SCAN of an oxide of Bi is typically within about 10% of the measured edge of absorption."]}, "run_times": {"this_property": ["r²SCAN single point with electric field gradients (22 atoms, 128 k-points, 800 eV cutoff): 43 s on 4 vCPUs (AMD EPYC).", "r²SCAN single point (22 atoms, 128 k-points): 26 s on 4 vCPUs (AMD EPYC).", "Together these used 4.6 vCPU-minutes."]}}